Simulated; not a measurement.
{"title": "First ligand exchange, on hydroxylated monoclinic ZrO₂(-111), with 4.5 bridging OH per nm²: SiMe₃(NMe₂) binds at O–H and loses NMe₂ as HNMe₂", "sort": "first ligand exchange", "process": "Steps of this sort occur in an inhibitor's adsorption for area-selective deposition. These molecules and this surface are one of many combinations that were calculated for comparison, and need not be a working process.", "equation": "O–H* + SiMe₃(NMe₂) → O–SiMe₃* + HNMe₂", "notation": "A star marks what is bound to the surface. Me is methyl and NMe₂ is dimethylamido.", "surface": "hydroxylated monoclinic ZrO₂(-111), with 4.5 bridging OH per nm²", "molecules": ["SiMe₃(NMe₂), (dimethylamino)trimethylsilane (DMATMS)", "HNMe₂, dimethylamine"], "series": [{"series": "on several surfaces: SiMe₃(NMe₂) binds at X–H and loses NMe₂ as HNMe₂", "what_changes": "the surface", "here": "hydroxylated monoclinic ZrO₂(-111), with 4.5 bridging OH per nm²"}, {"series": "on hydroxylated monoclinic ZrO₂(-111), with 4.5 bridging OH per nm²: a precursor of Si binds at O–H and loses NMe₂ as HNMe₂", "what_changes": "the rest of the precursor", "here": "SiMe₃(NMe₂)"}], "method": {"slab": "The slab was cut from the bulk crystal, with 3 trilayers, of which the lowest is held. Water was split on it, at places that were sought with the learned potential PET-MAD and ranked in r²SCAN+rVV10. Its back has the same ending, which is held too. The cell has r²SCAN+rVV10's own lattice constants. Every OH bridges two Zr, whereas half of those on the like face of HfO₂ are terminal, so the two differ in their sites as well as their cation. For this record DFT relaxed all but the 45 held atoms of the slab's 126 (Zr₃₆H₁₂O₇₈), in a periodic cell of 11.97 by 12.18 Å at 114° (1.33 nm²) that is 27.5 Å high.", "dft": "Plane-wave PAW DFT in our DFT code, with a cutoff of 540 eV (around which the plane waves fade out), the Γ point alone, Gaussian smearing of 0.01 eV and a dipole correction. Each gas is one molecule in a box, at the same cutoff. Structures were converged on r²SCAN+rVV10's own forces, to 0.03 eV/Å unless a doubt says otherwise, by our optimiser, in which a learned potential only chooses the next point. Each energy is then a single point with a search for lower electronic states, magnetic ones included. The values in HSE06-D3(BJ), rev-vdW-DF2, RPBE and ωB97M-V are such single points on r²SCAN+rVV10's structures, and not those methods' own minima or saddles. RPBE has no dispersion term, so can put a state that dispersion binds, as it does a large adsorbed molecule, far too high. The values on a finer k-mesh are single points on the same structures. VASP 6.6.1 repeated r²SCAN+rVV10's single points, with its own PAW datasets and a cutoff of 600 eV.", "search": "Paths were searched with the potential PET-MAD (PET-MAD-S 1.6, learned from r²SCAN without spin), with D3(BJ) added. From 6 choices of reacting atoms it relaxed 266 poses with the bonds half made, tried to climb from 35 of them to saddles, and drove the bonds from 20 other starts, and found 31 paths, repeats included. The choices were of these sorts: at an OH bonded to two Zr, with that group's own hydrogen; at an O atom bonded to three Zr, with the proton of a neighbour, an OH bonded to two Zr. A second learned potential made 157 further searches for saddles and relaxed 200 poses of the adsorbed gas. 3 of the lowest paths were then tried in DFT. The record gives one that runs downhill from the gas if there is one, and otherwise the lowest, preferring those without side reactions. Each saddle has a negative curvature in DFT, and was followed down on both sides. A lower path, or another reaction altogether, may exist. Any barrier between the gas and the path's start wasn't searched for in DFT.", "zero_point_terms": "They are harmonic, from the vibrations of 11 atoms at and around the reacting bonds, with all the others held. Each is for r²SCAN+rVV10's own states, and needn't suit a method whose value is between others. None is given for a value whose free molecule isn't wholly among those atoms. ", "warnings": "The optimiser's points go through the program's interface for dynamics, which can warn of a trajectory's energy whenever the search jumps to an unrelated structure. A real change of electronic state at a given structure shows against its single point, and is then listed as a doubt."}, "known_errors": ["This sort of step missed our check against measurements. Against 4 measured apparent activation energies, of silanes with silica's OH and of water with Al–CH₃, with zero-point terms added, r²SCAN+rVV10 was off by 0.27 eV on average (31% of their mean size), and too low in 2. On the same structures the error was 0.26 eV (30%) in HSE06-D3(BJ), 0.28 eV (33%) in rev-vdW-DF2, 0.48 eV (56%) in RPBE. Of 5 differences over 0.3 eV between those cases, r²SCAN+rVV10 had the right sign in 3, and was off by 0.45 eV (55%) on average. One reference was measured in supercritical CO₂, and one is our slope through two measured rates. No barrier of a metal precursor, or on a nitride, was checked. As a rough test of energies, one molecule's ligand exchanges in r²SCAN+rVV10 released this share of a whole cycle's measured heat, which includes the film's condensation: 72% for Al₂O₃.", "In 97 random steps of this kind, searched with one potential, a second search with twice the tries found a path more than 0.1 eV lower, or one with no barrier, in 16, where barriers averaged 0.9 eV. Three slower ones hadn't ended, and neither search can find a mechanism that wasn't among its routes.", "On our structures, mostly of non-metals, VASP's single points repeated 133 of r²SCAN+rVV10's barriers to 0.008 eV on average (1% of their mean size), and 159 reaction energies to 0.012 eV (1%). A finer k-mesh moved such values by under 0.01 eV on average (under 1%), and by 0.17 eV at most.", "Energies are electronic ones, extrapolated to no smearing, with no zero-point, thermal or entropy terms and no spin–orbit coupling. They hold for this slab and coverage, and the slab's size wasn't varied for this case."], "doubts": ["Some of these results are doubtful; see the notes after them."], "reacting_bonds": {"site_and_mechanism": "at an OH bonded to two Zr, with that group's own hydrogen", "bonds_to_form": ["H121–N141", "Si127–O115"], "bonds_to_break": ["O115–H121"], "bonds_free_to_break_or_stay": ["Si127–N141"]}, "outcome": "Two saddles were found on the path.", "values": [{"quantity": "barrier", "definition": "The energy of saddle 1 less that of the adsorbed complex. It's the path's largest rise from a minimum to a later saddle. The path itself starts 0.24 eV above the latter, and no barrier between those two was calculated. In rev-vdW-DF2 and RPBE, another of the path's saddles or minima gives a larger value, which is the one given.", "eV": {"r²SCAN+rVV10": 0.79, "HSE06-D3(BJ)": 0.9, "rev-vdW-DF2": 0.77, "RPBE": 1.25, "ωB97M-V": 0.87, "r²SCAN+rVV10 on a finer k-mesh": 0.78, "r²SCAN+rVV10 in VASP": 0.81}, "agreement": "The slab's 4 methods with dispersion span 0.13 eV, or 16% of r²SCAN+rVV10's value.", "zero_point_term_to_add_eV": {"r²SCAN+rVV10": 0.04}}, {"quantity": "saddle's energy from the gas", "definition": "The energy of saddle 1 less that of the reactants apart. It's negative where the saddle lies below the gas's level. In rev-vdW-DF2 and RPBE, another of the path's saddles or minima gives a larger value, which is the one given.", "eV": {"r²SCAN+rVV10": -0.33, "HSE06-D3(BJ)": -0.41, "rev-vdW-DF2": -0.15, "RPBE": 1.45, "ωB97M-V": -0.35, "r²SCAN+rVV10 on a finer k-mesh": -0.33, "r²SCAN+rVV10 in VASP": -0.33}, "agreement": "The slab's 4 methods with dispersion agree on the sign, and span 0.26 eV, or 79% of r²SCAN+rVV10's value. RPBE, without dispersion, has the opposite sign to r²SCAN+rVV10."}, {"quantity": "reverse barrier", "definition": "The energy of saddle 1 less that of the path's end. It's the largest such rise on the way back from the path's end. In rev-vdW-DF2 and RPBE, another of the path's saddles or minima gives a larger value, which is the one given.", "eV": {"r²SCAN+rVV10": 1.15, "HSE06-D3(BJ)": 1.3, "rev-vdW-DF2": 1.12, "RPBE": 1.51, "ωB97M-V": 1.19, "r²SCAN+rVV10 on a finer k-mesh": 1.15, "r²SCAN+rVV10 in VASP": 1.15}, "agreement": "The slab's 4 methods with dispersion span 0.18 eV, or 16% of r²SCAN+rVV10's value.", "zero_point_term_to_add_eV": {"r²SCAN+rVV10": -0.01}}, {"quantity": "largest rise", "definition": "Each method's own largest rise from one state to a later one, between the reactants and the products, among the states that it calculated. In r²SCAN+rVV10 it's from the adsorbed complex to saddle 1.", "eV": {"r²SCAN+rVV10": 0.79, "HSE06-D3(BJ)": 0.9, "rev-vdW-DF2": 0.77, "RPBE": 1.45, "ωB97M-V": 0.87, "r²SCAN+rVV10 on a finer k-mesh": 0.78, "r²SCAN+rVV10 in VASP": 0.81}, "agreement": "The slab's 4 methods with dispersion span 0.13 eV, or 16% of r²SCAN+rVV10's value.", "zero_point_term_to_add_eV": {"r²SCAN+rVV10": 0.04}}, {"quantity": "adsorption energy", "definition": "The energy of the adsorbed complex less that of the reactants apart. It's negative where the gas binds. The value includes a change of the surface's own, in which Zr105–O118 parted. Places near the reacting sites were searched, and DFT also began from the lowest pose of a separate search over the whole face.", "eV": {"r²SCAN+rVV10": -1.12, "HSE06-D3(BJ)": -1.32, "rev-vdW-DF2": -0.92, "RPBE": 0.6, "ωB97M-V": -1.22, "r²SCAN+rVV10 on a finer k-mesh": -1.11, "r²SCAN+rVV10 in VASP": -1.14}, "agreement": "The slab's 4 methods with dispersion agree on the sign, and span 0.40 eV, or 36% of r²SCAN+rVV10's value. RPBE, without dispersion, has the opposite sign to r²SCAN+rVV10."}, {"quantity": "reaction energy", "definition": "The energy of the products apart less that of the reactants apart. It's negative where the step releases energy. The surface after was relaxed from this path's end, and may not be in its lowest form.", "eV": {"r²SCAN+rVV10": -1.01, "HSE06-D3(BJ)": -1.2, "rev-vdW-DF2": -0.88, "RPBE": -0.34, "ωB97M-V": -1.06, "r²SCAN+rVV10 on a finer k-mesh": -1.01, "r²SCAN+rVV10 in VASP": -1.0}, "agreement": "The slab's 4 methods with dispersion agree on the sign, and span 0.32 eV, or 32% of r²SCAN+rVV10's value. RPBE, without dispersion, has the same sign as r²SCAN+rVV10."}, {"quantity": "reaction energy before anything leaves", "definition": "The energy of the path's end less that of the reactants apart.", "eV": {"r²SCAN+rVV10": -1.48, "HSE06-D3(BJ)": -1.71, "rev-vdW-DF2": -1.27, "RPBE": -0.06, "ωB97M-V": -1.54, "r²SCAN+rVV10 on a finer k-mesh": -1.48, "r²SCAN+rVV10 in VASP": -1.48}, "agreement": "The slab's 4 methods with dispersion agree on the sign, and span 0.44 eV, or 30% of r²SCAN+rVV10's value. RPBE, without dispersion, has the same sign as r²SCAN+rVV10."}, {"quantity": "desorption energy of what leaves", "definition": "The energy of the products apart less that of the path's end. It includes the surface's relaxation afterwards, and no barrier to it was searched for.", "eV": {"r²SCAN+rVV10": 0.47, "HSE06-D3(BJ)": 0.52, "rev-vdW-DF2": 0.39, "RPBE": -0.29, "ωB97M-V": 0.49, "r²SCAN+rVV10 on a finer k-mesh": 0.47, "r²SCAN+rVV10 in VASP": 0.48}, "agreement": "The slab's 4 methods with dispersion agree on the sign, and span 0.13 eV, or 28% of r²SCAN+rVV10's value. RPBE, without dispersion, has the opposite sign to r²SCAN+rVV10."}], "notes": ["Where two minima follow each other on the path, the saddle between them wasn't located. They can differ in conformation or in bonding.", "A separate search over sites and conformers found no product of this equation alone that lies more than 0.05 eV below this path's.", "No rate is given, since the barrier or the vibrations that were calculated don't support one."], "states": {"about": "All of these are r²SCAN+rVV10's, unless a key names another method. An atom's number is its place in the cell, and a bonded neighbour is any atom within about 1.3 times the sum of the covalent radii, which at a saddle can be a mere contact. Energies count from the surface before the step, with any arriving gas far away. An imaginary wavenumber is from DFT's curvature along a direction that the optimiser's model gave, so its size is a lower limit. Stiff vibrations are the harmonic ones above 1300 cm⁻¹, of the atoms around the reacting bonds alone. A slab's gap and edges are those of the whole thin slab at its k-points, surface states and underside included, so they aren't the material's own. Where a molecule has no bound empty level, its LUMO is a state of its box. The dipole is the whole cell's, and is positive where its positive end is on top.", "in_order": [{"state": "the surface before the step", "is": "a minimum", "lengths_Å": {"O115–H121": 0.96}, "stiff_vibrations_per_cm": [3809], "bonded_neighbours_Å": {"O115": "H121 0.96, Zr92 2.22, Zr105 2.22", "H121": "O115 0.96"}, "bader_charges_e": {"O115": -1.28, "H121": 0.57}, "gap_eV": {"r²SCAN+rVV10": 4.43, "HSE06-D3(BJ)": 5.56}, "band_edges_from_the_vacuum_eV": {"r²SCAN+rVV10": {"highest_filled": -6.52, "lowest_empty": -2.09}, "HSE06-D3(BJ)": {"highest_filled": -7.22, "lowest_empty": -1.67}}, "dipole_e_Å": 0.0}, {"state": "the arriving gas", "is": "a molecule of SiC₅H₁₅N", "lengths_Å": {"Si127–N141": 1.73}, "bonded_neighbours_Å": {"Si127": "N141 1.73, C132 1.87, C128 1.87, C136 1.88", "N141": "C142 1.45, C140 1.45, Si127 1.73"}, "bader_charges_e": {"Si127": 3.02, "N141": -1.51}, "homo_lumo_gap_eV": {"r²SCAN+rVV10": 4.76, "HSE06-D3(BJ)": 5.13}}, {"state": "the adsorbed complex", "is": "a minimum off the path, the lowest that was found with the gas whole, which may lie at another site", "energy_eV": -1.12, "lengths_Å": {"Si127–N141": 1.8, "N141–Zr101": 2.65, "H129–Zr105": 2.52}, "stiff_vibrations_per_cm": [3803], "bonded_neighbours_Å": {"Zr101": "O106 2.04, O80 2.06, O95 2.12, O112 2.13, O110 2.22, O90 2.35, N141 2.65", "Zr105": "O84 1.97, O108 2.13, O112 2.15, O85 2.19, O110 2.19, O115 2.22", "Si127": "N141 1.80, C132 1.87, C136 1.88, C128 1.88", "H129": "C128 1.10", "N141": "C142 1.48, C140 1.48, Si127 1.80, Zr101 2.65"}, "bader_charges_e": {"Zr101": 2.67, "Zr105": 2.66, "Si127": 2.99, "H129": -0.03, "N141": -1.48, "sum over the atoms from the gas": 0.04}, "gap_eV": {"r²SCAN+rVV10": 4.37, "HSE06-D3(BJ)": 5.46}, "dipole_e_Å": 0.26, "other_bonds_since_the_reactants": "Zr101–N141 formed, and Zr105–O118 parted"}, {"state": "the path's start", "is": "a minimum", "energy_eV": -0.88, "lengths_Å": {"H121–N141": 1.71, "Si127–O115": 3.47, "O115–H121": 1.0, "Si127–N141": 1.76}, "stiff_vibrations_per_cm": [2908], "bonded_neighbours_Å": {"O115": "H121 1.00, Zr92 2.15, Zr105 2.18", "H121": "O115 1.00", "Si127": "N141 1.76, C128 1.86, C136 1.87, C132 1.87", "N141": "C140 1.46, C142 1.46, Si127 1.76"}, "bader_charges_e": {"O115": -1.34, "H121": 0.61, "Si127": 3.0, "N141": -1.49, "sum over the atoms from the gas": 0.05}, "gap_eV": {"r²SCAN+rVV10": 3.95, "HSE06-D3(BJ)": 5.02}, "dipole_e_Å": 0.36}, {"state": "saddle 1", "is": "a saddle", "energy_eV": -0.33, "lengths_Å": {"H121–N141": 1.04, "Si127–O115": 2.38, "O115–H121": 2.15, "Si127–N141": 1.9}, "angles_deg": {"O115–H121–N141": 104, "Si127–N141–H121": 108, "H121–O115–Si127": 65, "N141–Si127–O115": 74}, "imaginary_wavenumber_per_cm": 61, "stiff_vibrations_per_cm": [1326, 1501, 3077], "bonded_neighbours_Å": {"O115": "Zr92 2.04, Zr105 2.09", "H121": "N141 1.04", "Si127": "C128 1.86, C136 1.87, C132 1.90, N141 1.90", "N141": "H121 1.04, C142 1.48, C140 1.49, Si127 1.90"}, "bader_charges_e": {"O115": -1.31, "H121": 0.48, "Si127": 2.96, "N141": -1.33}, "gap_eV": {"r²SCAN+rVV10": 4.35, "HSE06-D3(BJ)": 5.47}, "dipole_e_Å": 0.61, "other_bonds_since_the_reactants": "Zr105–O118 parted"}, {"state": "intermediate 1", "is": "a minimum", "energy_eV": -0.41, "lengths_Å": {"H121–N141": 1.04, "Si127–O115": 1.88, "O115–H121": 2.25, "Si127–N141": 1.97}, "other_bonds_since_the_reactants": "Zr105–C136 formed, and Zr105–O118 parted"}, {"state": "saddle 2", "is": "a saddle", "energy_eV": -0.35, "lengths_Å": {"H121–N141": 1.03, "Si127–O115": 1.8, "O115–H121": 2.27, "Si127–N141": 2.07}, "angles_deg": {"O115–H121–N141": 91, "Si127–N141–H121": 105, "H121–O115–Si127": 77, "N141–Si127–O115": 81}, "imaginary_wavenumber_per_cm": 58, "stiff_vibrations_per_cm": [1366, 1534, 3135], "bonded_neighbours_Å": {"O115": "Si127 1.80, Zr92 2.17, Zr105 2.20", "H121": "N141 1.03", "Si127": "O115 1.80, C128 1.89, C136 1.93, C132 1.94, N141 2.07", "N141": "H121 1.03, C142 1.47, C140 1.48, Si127 2.07"}, "bader_charges_e": {"O115": -1.48, "H121": 0.46, "Si127": 3.02, "N141": -1.23}, "gap_eV": {"r²SCAN+rVV10": 3.87, "HSE06-D3(BJ)": 4.84}, "dipole_e_Å": 0.15, "other_bonds_since_the_reactants": "Zr105–C136 and Zr105–H138 formed, and Zr105–O118 parted"}, {"state": "intermediate 2", "is": "a minimum", "energy_eV": -1.31, "lengths_Å": {"H121–N141": 1.02, "Si127–O115": 1.66, "O115–H121": 3.42, "Si127–N141": 3.92}, "stiff_vibrations_per_cm": [1518, 3454], "bonded_neighbours_Å": {"O115": "Si127 1.66, Zr92 2.17, Zr105 2.22", "H121": "N141 1.02", "Si127": "O115 1.66, C132 1.86, C128 1.87, C136 1.88", "N141": "H121 1.02, C140 1.45, C142 1.45"}, "bader_charges_e": {"O115": -1.55, "H121": 0.38, "Si127": 3.04, "N141": -1.05}, "gap_eV": {"r²SCAN+rVV10": 3.46, "HSE06-D3(BJ)": 4.56}, "dipole_e_Å": 0.05, "other_bonds_since_the_reactants": "Zr105–C136 formed, and Zr105–O118 parted"}, {"state": "the path's end", "is": "a minimum", "energy_eV": -1.48, "lengths_Å": {"H121–N141": 1.02, "Si127–O115": 1.66, "O115–H121": 5.88, "Si127–N141": 5.57}, "stiff_vibrations_per_cm": [1524, 3426], "bonded_neighbours_Å": {"O115": "Si127 1.66, Zr92 2.19, Zr105 2.23", "H121": "N141 1.02", "Si127": "O115 1.66, C132 1.86, C136 1.87, C128 1.87", "N141": "H121 1.02, C140 1.45, C142 1.45"}, "bader_charges_e": {"O115": -1.55, "H121": 0.38, "Si127": 3.04, "N141": -1.07}, "gap_eV": {"r²SCAN+rVV10": 3.43, "HSE06-D3(BJ)": 4.55}, "dipole_e_Å": 0.13}, {"state": "the surface after the step", "is": "a minimum", "lengths_Å": {"Si127–O115": 1.65}, "bonded_neighbours_Å": {"O115": "Si127 1.65, Zr92 2.19, Zr105 2.24", "Si127": "O115 1.65, C132 1.86, C136 1.87, C128 1.87"}, "bader_charges_e": {"O115": -1.55, "Si127": 3.04}, "gap_eV": {"r²SCAN+rVV10": 4.43, "HSE06-D3(BJ)": 5.56}, "band_edges_from_the_vacuum_eV": {"r²SCAN+rVV10": {"highest_filled": -6.37, "lowest_empty": -1.94}, "HSE06-D3(BJ)": {"highest_filled": -7.08, "lowest_empty": -1.53}}, "dipole_e_Å": 0.11}, {"state": "the leaving gas", "is": "a molecule of C₂H₇N", "lengths_Å": {"H121–N141": 1.01}, "stiff_vibrations_per_cm": [1477, 3516], "bonded_neighbours_Å": {"H121": "N141 1.01", "N141": "H121 1.01, C140 1.45, C142 1.45"}, "bader_charges_e": {"H121": 0.34, "N141": -1.03}, "homo_lumo_gap_eV": {"r²SCAN+rVV10": 5.15, "HSE06-D3(BJ)": 5.61}}]}, "structures": {"about": "Positions in Å of the reacting groups and the atoms that hold them, with the vacuum along +z. The slab is periodic in its plane, so two bonded atoms may be printed a cell apart. The minima and saddles are r²SCAN+rVV10's.", "the path's start": "Zr92 2.19 9.21 14.04; Zr105 -0.66 10.96 14.79; O115 1.05 9.96 15.70; H121 1.44 10.18 16.60; Si127 0.50 10.57 19.08; C128 -0.46 9.04 18.64; H129 -0.80 9.07 17.60; H130 0.11 8.12 18.78; H131 -1.35 8.97 19.27; C132 0.85 10.61 20.91; H133 -0.08 10.70 21.48; H134 1.48 11.46 21.18; H135 1.35 9.70 21.25; C136 -0.42 12.11 18.56; H137 0.01 13.01 19.01; H138 -1.46 12.04 18.90; H139 -0.45 12.26 17.48; C140 2.72 11.79 17.93; N141 2.02 10.54 18.17; C142 2.96 9.47 18.51; H143 2.03 12.56 17.59; H144 3.48 11.66 17.16; H145 3.24 12.17 18.83; H146 2.43 8.53 18.68; H147 3.53 9.70 19.42; H148 3.66 9.32 17.69", "saddle 1": "Zr92 2.15 9.25 14.07; Zr105 -0.53 10.94 14.76; O115 1.10 9.97 15.66; H121 2.98 9.78 16.68; Si127 0.95 9.74 18.02; C128 0.40 7.99 17.65; H129 0.42 7.76 16.59; H130 0.96 7.24 18.20; H131 -0.64 7.93 17.99; C132 1.09 9.70 19.91; H133 0.07 9.60 20.31; H134 1.48 10.63 20.34; H135 1.67 8.87 20.31; C136 -0.25 11.14 17.76; H137 -0.56 11.59 18.70; H138 -1.18 10.74 17.31; H139 0.14 11.95 17.13; C140 3.03 11.55 17.65; N141 2.78 10.09 17.65; C142 3.76 9.37 18.49; H143 2.34 12.02 16.96; H144 4.06 11.76 17.34; H145 2.88 11.95 18.66; H146 3.54 8.30 18.49; H147 3.73 9.75 19.51; H148 4.76 9.53 18.07", "saddle 2": "Zr92 2.18 9.20 14.06; Zr105 -0.53 10.98 14.74; O115 1.12 9.96 15.78; H121 3.18 9.61 16.65; Si127 0.79 9.74 17.54; C128 0.29 7.93 17.59; H129 0.42 7.38 16.66; H130 0.80 7.36 18.37; H131 -0.78 7.92 17.84; C132 0.86 10.08 19.45; H133 -0.12 9.79 19.83; H134 0.99 11.13 19.70; H135 1.60 9.51 20.01; C136 -0.76 10.89 17.39; H137 -1.23 11.04 18.36; H138 -1.59 10.46 16.80; H139 -0.52 11.91 17.05; C140 3.21 11.32 17.70; N141 2.86 9.89 17.59; C142 3.66 9.08 18.53; H143 2.58 11.90 17.03; H144 4.25 11.50 17.43; H145 3.04 11.66 18.72; H146 3.30 8.05 18.53; H147 3.59 9.49 19.54; H148 4.71 9.09 18.22", "the path's end": "Zr92 2.19 9.20 14.05; Zr105 -0.67 10.97 14.77; O115 1.06 9.97 15.76; H121 6.75 8.93 16.81; Si127 0.98 9.77 17.40; C128 0.11 8.15 17.76; H129 0.59 7.29 17.29; H130 0.07 7.95 18.84; H131 -0.92 8.21 17.40; C132 2.68 9.85 18.16; H133 2.61 9.72 19.24; H134 3.10 10.84 17.97; H135 3.39 9.12 17.78; C136 -0.05 11.18 18.08; H137 -0.11 11.10 19.17; H138 -1.08 11.17 17.71; H139 0.40 12.14 17.83; C140 6.17 10.46 17.97; N141 6.49 9.06 17.78; C142 7.58 8.63 18.65; H143 5.41 10.77 17.25; H144 7.04 11.13 17.86; H145 5.75 10.62 18.96; H146 7.83 7.59 18.45; H147 7.27 8.70 19.69; H148 8.49 9.24 18.52"}, "notes_on_the_results": {"doubts": ["In the adsorbed complex, from which the barrier counts, the gas is bonded to Zr101 and not to the reacting site. It binds there by 1.12 eV in r²SCAN+rVV10, so much of that value may be its release, and not the reaction's own barrier."]}, "run_times": ["search for the step's paths with the learned potential PET-MAD and D3(BJ) (148 atoms): 6,793 s on 16 vCPUs (AMD EPYC).", "first guesses at the step's saddles with the learned potential PET-MAD and D3(BJ) (148 atoms): 403 s on 16 vCPUs (Intel Xeon).", "searches for saddles and their ends with a learned potential, and not DFT, 3 runs (148 atoms): 34 to 246 s each on one shared H100.", "relaxations with a learned potential, and not DFT, 2 runs (138 to 148 atoms): 25 to 46 s each on one shared H100.", "checks of the proposed structures with the learned potential PET-MAD and D3(BJ), 2 runs (148 atoms): 123 to 327 s each on 8 vCPUs (AMD EPYC).", "r²SCAN+rVV10 relaxation in our DFT code, with the learned potential PET-MAD choosing the steps, 11 runs (126 to 148 atoms): 38 to 136 s each on 16 vCPUs (AMD EPYC, AMD EPYC 9755).", "r²SCAN+rVV10 single point in our DFT code, with a search for lower electronic states, 18 runs (126 to 148 atoms): 76 to 443 s each on 16 vCPUs (AMD EPYC, AMD EPYC 9755, Intel Xeon).", "r²SCAN+rVV10 relaxation of a molecule in our DFT code, with the learned potential PET-MAD choosing the steps, 3 runs (10 to 22 atoms): 25 to 42 s each on 8 vCPUs (AMD EPYC).", "r²SCAN+rVV10 single point of a molecule in our DFT code, with a search for lower electronic states, 5 runs (10 to 22 atoms): 27 to 65 s each on 8 vCPUs (AMD EPYC).", "r²SCAN+rVV10 search for saddles and their ends in our DFT code, with the learned potential PET-MAD choosing the steps, 2 runs (148 atoms): 828 to 3,263 s each on 16 vCPUs (AMD EPYC).", "search for the lowest product with the learned potential PET-MAD and D3(BJ) (148 atoms): 887 s on 16 vCPUs (AMD EPYC).", "relaxations with the learned potential PET-MAD and D3(BJ) (138 atoms): 300 s on 16 vCPUs (AMD EPYC).", "rev-vdW-DF2 single point of a molecule in our DFT code, with a search for lower electronic states, 2 runs (10 to 22 atoms): 12 to 30 s each on 8 vCPUs (AMD EPYC).", "RPBE single point of a molecule in our DFT code, with a search for lower electronic states, 2 runs (10 to 22 atoms): 9 to 18 s each on 8 vCPUs (AMD EPYC).", "HSE06-D3(BJ) single point of a molecule in our DFT code, with a search for lower electronic states (22 atoms): 15 s on one H200.", "ωB97M-V single point of a molecule in our DFT code, with a search for lower electronic states (22 atoms): 19 s on one H200.", "HSE06-D3(BJ) single point of a molecule in our DFT code, with a search for lower electronic states (10 atoms): 18 s on 8 vCPUs (AMD EPYC).", "ωB97M-V single point of a molecule in our DFT code, with a search for lower electronic states (10 atoms): 59 s on 8 vCPUs (AMD EPYC).", "rev-vdW-DF2 single point in our DFT code, with a search for lower electronic states (126 atoms): 55 s on 16 vCPUs (AMD EPYC).", "RPBE single point in our DFT code, with a search for lower electronic states (126 atoms): 30 s on 16 vCPUs (AMD EPYC).", "HSE06-D3(BJ) single point in our DFT code, with a search for lower electronic states (126 atoms): 22 s on one H200.", "ωB97M-V single point in our DFT code, with a search for lower electronic states (126 atoms): 45 s on one H200.", "rev-vdW-DF2 single points on 7 structures in our DFT code, with a search for lower electronic states (148 atoms): 911 s on 16 vCPUs (AMD EPYC 9755).", "RPBE single points on 7 structures in our DFT code, with a search for lower electronic states (148 atoms): 646 s on 16 vCPUs (AMD EPYC 9755).", "HSE06-D3(BJ) single points on 7 structures in our DFT code, with a search for lower electronic states (148 atoms): 5,609 s on 16 vCPUs (AMD EPYC 9755).", "ωB97M-V single points on 7 structures in our DFT code, with a search for lower electronic states (148 atoms): 21,167 s on 16 vCPUs (AMD EPYC 9755).", "r²SCAN+rVV10 single points on 7 structures in our DFT code, with a search for lower electronic states (148 atoms): 4,958 s on 16 vCPUs (Intel Xeon Platinum 8375C).", "r²SCAN+rVV10 force constants by finite differences in our DFT code, 8 runs (126 to 148 atoms): 285 to 1,485 s each on 16 vCPUs (AMD EPYC, AMD EPYC 9755).", "r²SCAN+rVV10 force constants by finite differences in our DFT code, 2 runs (10 to 22 atoms): 112 to 278 s each on 8 vCPUs (AMD EPYC, Intel Xeon).", "search for paths from the adsorbed complex with the learned potential PET-MAD and D3(BJ) (148 atoms): 3,633 s on 8 vCPUs (AMD EPYC 9755)."]}